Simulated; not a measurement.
{"formula": "Ca5Bi3F", "space_group": "I4/mcm", "property": "point defect", "of": {"defect": "F vacancy"}, "method": {"name": "HSE06 supercell at one k-point, with the atoms held where r²SCAN+rVV10 left them after a search in PBEsol, and corrected for its size", "program": "VASP 6.6.1, with our DFT code for the band gap and the permittivities, and pydefect 0.10.1 for the correction", "known_error": "Seven anion vacancies' levels were 0.5 eV from measured ones on average."}, "notes": ["Charges from +1 to −1 were calculated, in a supercell of 72 atoms whose images lie 12.2 Å apart. There, at one mean-value k-point, away from Γ, VASP relaxed five defect structures with PBEsol, and then, with r²SCAN+rVV10, the best at each charge that the defect held. A relaxation stops, often at its first step in the second functional, once it is predicted to gain under 4 meV more in the first or 8 meV in the second, and that gain is counted. One that runs out of steps may have up to 50 meV left. The size correction (after Kumagai and Oba) uses a static permittivity of 18 to 25 by axis, from our DFT code's perturbation theory with r²SCAN. That functional gives this crystal a direct gap of only 0.48 eV, so the permittivity is a rough one, from a coarse k-mesh that avoids the points of high symmetry.", "The remaining notes are on the crystal's structure and ground state.", "Without spin–orbit coupling, the gap in r²SCAN+rVV10 of a compound of Pb, Bi or Po can be far wider than the real one, as it is in PbTe and Bi₂Te₃.", "With spin–orbit coupling a gap in r²SCAN+rVV10 is usually too narrow, so it needn't be nearer the real one than the gap without."], "caution": "Some of these results are doubtful; see the notes after them.", "structure": {"cell": {"a": 8.601, "c": 13.937}, "sites": [["Ca", "4c", 0, 0, 0], ["Ca", "16l", 0.1466, 0.6466, 0.1421], ["Bi", "4a", 0, 0, 0.25], ["Bi", "8h", 0.3429, 0.8429, 0], ["F", "4b", 0, 0.5, 0.25]], "relaxed_in": "r²SCAN+rVV10", "starting_structure": "a guess, made by putting other elements into another crystal's structure, and relaxing or resizing it with learned potentials"}, "values": {"host_band_gap_eV": 0.42, "stable_charges": [0], "further_charges_may_be_stable": true, "transition_levels": []}, "ground_state": {"method": "r²SCAN+rVV10", "program": "our DFT code", "energy_above_hull_meV_per_atom": 0, "magnetic_order": "none"}, "notes_on_the_results": {"notes": ["VASP then ran HSE06 on two of the defect's structures and on the perfect cell, with the atoms held. Those are the states that were stable in r²SCAN or might become so, and the hybrid hasn't tested any other charge. The valence-band top is the perfect cell's highest level, moved by r²SCAN's step from its k-point to the true top, and the gap of 0.4 eV is HSE06's by our DFT code. Spin–orbit coupling is left out, and may narrow that gap by up to about 1 eV.", "The defect is neutral at every Fermi level, with no level found in the gap. No positive state was found to be stable in the gap. No negative state was found to be stable in the gap (though the crossing (0/−1) lies only 0.01 eV inside the conduction band).", "Counting from the valence-band top, the study from r²SCAN+rVV10's energies, in the same gap, has no level in the gap.", "At a charge of 0, with one unpaired electron and 58% of the atoms' spin on four Ca, its 4 nearest Ca (at first 2.33 Å away) move about 0.05 Å outwards.", "In our runs such a defect very seldom keeps an odd electron at every Fermi level, so another stable charge and its level may well have been missed."]}, "run_times": {"this_property": ["Our DFT code, r²SCAN single point, 2 runs (18 atoms): 12 s (16 k-points) and 19 s (75 k-points) on 4 vCPUs (AMD EPYC).", "Our DFT code, r²SCAN single point with band energies (18 atoms, 75 k-points, bands at 49 k-points): 19 s on 16 vCPUs (AMD EPYC).", "Our DFT code, r²SCAN single point with band energies (18 atoms, 75 k-points, bands at 3 k-points): 18 s on 4 vCPUs (AMD EPYC).", "Our DFT code, HSE06 single point with band energies (18 atoms, 32 k-points, bands at 1 k-point): 2.6 min on 16 vCPUs (AMD EPYC).", "Our DFT code, r²SCAN single point with band energies (18 atoms, 75 k-points, bands at 4 k-points): 16 s on 4 vCPUs (AMD EPYC).", "Our DFT code, r²SCAN DFPT permittivity and Born charges with their ground state (18 atoms, 16 k-points): 2.9 min on 16 vCPUs (AMD EPYC).", "Our DFT code, r²SCAN DFPT Γ-point phonons with their ground state (18 atoms, 16 k-points): 18 min on 16 vCPUs (AMD EPYC).", "pydefect, finite-size charge corrections, 6 runs: 2 to 3 s each on 4 vCPUs (AMD EPYC), summing to 17 s.", "Its runs, timed or not, include those on the perfect crystal, and the semilocal search for the defect's structures."]}}